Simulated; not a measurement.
{"material": "amorphous Si₅₁Ca₄₉ oxynitride with 39% N", "nominal_atomic_percent": {"Ca": 21.65, "N": 21.77, "O": 34.05, "Si": 22.53}, "how_its_cells_were_made": "The learned potential PET-MAD-S 1.6 cooled 6 melts of about 101 atoms (starting temperature 3700 to 4200 K) at 81 to 93 K/ps, with its pressure corrected to DFT's, to 45% of their starting temperature, and then to 300 K in a few ps. VASP, in r²SCAN+rVV10 without spin, then relaxed each glass's atoms and volume at 0 K. Springs kept the hot anions from pairing. So fast a quench leaves more disorder than a real glass has, and the composition may really crystallise or unmix.", "cell": "Number 1 of 6. One cell's values scatter about the glass's.", "atoms_in_the_cell": {"Ca": 22, "N": 22, "O": 35, "Si": 23}, "structure": {"method": "A learned potential's quench, last relaxed in r²SCAN+rVV10 by our DFT code.", "cubic_cell_side_angstrom": 10.966, "positions_angstrom": {"Ca": [[0.94, 0.05, 8.9], [5.18, 3.76, 7.83], [1.88, 4.47, 6.9], [1.54, 5.66, 2.05], [8.0, 4.24, 1.99], [9.88, 3.19, 8.46], [6.19, 2.56, 4.83], [6.23, 10.55, 1.05], [10.19, 5.74, 4.6], [7.78, 5.91, 8.33], [0.11, 7.13, 7.93], [0.38, 2.86, 0.89], [2.64, 3.09, 3.73], [5.22, 0.21, 8.01], [4.27, 8.26, 2.96], [3.65, 2.36, 10.44], [7.77, 8.0, 3.62], [8.5, 0.5, 3.05], [0.78, 9.99, 2.88], [4.42, 5.74, 0.11], [2.88, 9.51, 6.16], [8.82, 0.61, 6.29]], "N": [[5.77, 4.0, 3.08], [3.94, 2.18, 1.92], [4.71, 9.61, 10.25], [8.89, 3.82, 4.39], [6.86, 9.28, 8.29], [10.49, 7.94, 0.57], [9.71, 10.72, 1.18], [4.0, 10.28, 1.75], [7.78, 8.69, 0.94], [9.2, 10.08, 9.77], [1.9, 6.61, 10.85], [6.79, 4.54, 6.11], [6.98, 7.29, 6.22], [4.76, 7.94, 7.95], [10.96, 7.69, 5.55], [1.95, 2.2, 5.74], [5.99, 3.48, 0.41], [2.31, 7.12, 6.8], [6.06, 6.61, 1.76], [3.42, 5.49, 8.87], [5.26, 9.67, 5.91], [0.69, 10.42, 5.62]], "O": [[0.7, 4.96, 8.79], [10.55, 5.06, 0.91], [4.66, 2.04, 6.45], [0.95, 8.75, 9.28], [3.71, 5.72, 2.39], [4.48, 0.51, 4.08], [9.46, 4.96, 6.83], [6.2, 7.18, 10.11], [8.3, 6.11, 0.28], [9.36, 9.64, 4.37], [10.83, 1.43, 7.25], [0.54, 3.66, 3.2], [10.41, 1.57, 4.59], [2.02, 0.83, 3.02], [2.59, 0.4, 10.48], [1.52, 5.65, 4.64], [9.03, 7.59, 8.78], [2.97, 2.86, 8.16], [9.41, 9.5, 7.05], [2.2, 4.04, 10.92], [7.05, 0.53, 4.96], [5.72, 1.98, 9.22], [2.35, 8.21, 4.18], [5.49, 6.43, 4.25], [10.43, 1.65, 10.14], [9.49, 2.43, 2.23], [2.01, 9.11, 0.71], [7.84, 1.41, 10.67], [4.58, 5.7, 6.56], [9.3, 6.52, 2.66], [2.97, 0.3, 7.54], [7.72, 3.78, 9.3], [8.29, 2.58, 6.82], [6.25, 9.61, 3.32], [6.6, 1.58, 2.33]], "Si": [[6.03, 5.98, 5.75], [10.12, 2.91, 3.65], [8.62, 9.11, 8.48], [1.96, 5.26, 9.82], [3.1, 1.81, 6.93], [5.56, 8.54, 9.34], [0.61, 1.15, 5.8], [5.28, 5.56, 2.85], [1.62, 7.17, 5.24], [5.78, 10.55, 4.57], [7.09, 7.2, 0.6], [8.39, 3.98, 6.02], [5.53, 2.76, 1.9], [9.3, 9.24, 0.41], [1.11, 8.07, 10.73], [3.59, 0.68, 2.63], [3.32, 10.09, 0.22], [3.69, 6.64, 7.65], [10.4, 9.27, 5.61], [9.74, 6.44, 1.07], [6.04, 8.52, 6.86], [9.3, 0.61, 10.7], [6.86, 2.7, 10.15]]}}, "density": {"method": "The volume that VASP's r²SCAN+rVV10 gave after the learned potential's quench.", "known_error": "It was 4% from the measured density (root mean square) in 45 oxide glasses and dense films.", "g_per_cm3": 3.02}, "thermal_conductivity": {"method": "Calculated by the harmonic theory of Allen and Feldman, in r²SCAN+rVV10 without spin, by our plane-wave PAW DFT code. That relaxed the cell's atoms again at its volume, to 0.003 eV/Å, and found its force constants by perturbation theory, at 500 eV and Γ. They were interpolated to 4×4×4 wavevectors, with the long-ranged forces of the Born charges. A mode's diffusivity sums its couplings to the others by the heat flux, and we gave that sum's delta function a Gaussian's standard deviation of 1.3 meV, which is four spacings of the lower half of the modes. The modes have Bose–Einstein statistics, and the structure is frozen at every temperature. Anharmonicity, the long free paths of sound waves, any electrons' heat and a film's interfaces are left out.", "known_error": "It usually reads low, and it failed its check on films. For about 55 bulk oxide glasses at room temperature, it gave a median 0.8 of the measured value, and 0.65 to 1.1 for eight in ten. About a quarter of those were measured as diffusivities, which we multiplied by our own heat capacities. For 19 oxide and nitride films the median was 0.8 too, but that range was 0.5 to 1.6, and it predicted the changes between one laboratory's films no better than assuming none. In–Zn and In–Ga–Zn oxides read 0.45 to 0.75, and no oxide of Hf or Zr could be checked. Other temperatures are nearly unchecked, and the cold values can be much lower still, as Si₃N₄'s was at 100 K.", "at_300_k_w_per_m_k": 0.984, "along_x_y_and_z_at_300_k_w_per_m_k": [1.0, 1.01, 0.939], "by_temperature_w_per_m_k": {"100 K": 0.501, "150 K": 0.699, "200 K": 0.83, "250 K": 0.92, "300 K": 0.984, "400 K": 1.07, "500 K": 1.12, "600 K": 1.15}}, "dielectric_response": {"method": "Perturbation theory in r²SCAN+rVV10 by our DFT code, on a shifted 2×2×2 mesh, with the ions' part from the harmonic modes at Γ. One soft mode can dominate that part in a cell.", "known_error": "These weren't themselves checked against measurements. In 356 oxide cells both constants were a median 2% above those of a method in VASP, whose static constant erred by about 25% against measured oxides. That one was 1.6 to 1.8 times too high for five of nine films with much La or Zr, and only 0.4 to 0.6 of the four highest measured constants, those of Nb₂O₅, SrTa₂O₆, LaLuO₃ and a bismuth borate.", "electronic_dielectric_constant": 3.35, "static_dielectric_constant": 11.7, "mean_born_charges_e": {"Ca": 2.39, "N": -2.35, "O": -2.02, "Si": 3.03}}, "run_times": ["r²SCAN+rVV10 relaxation, perturbation theory with a field and Allen–Feldman sums in our DFT code (102 atoms): 460 s on 16 vCPUs (AMD EPYC)."]}